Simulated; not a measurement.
{"formula": "Rb2PtSe2", "space_group": "Immm", "property": "large polarons", "method": {"name": "r²SCAN+rVV10, by Fröhlich's model and Feynman's solution of it, from the band masses, the Born charges and the vibrations at Γ, with the response to a field in r²SCAN", "program": "dft", "known_error": "In our tests on six simple semiconductors and halides, the electrons' coupling lay within 20% of the value that follows from measurements in five (listed by Devreese, arXiv:cond-mat/0004497) and was half of it in CuCl (whose measured phonon we took from memory), and holes, edges of d or f bands and compounds of Pb, Bi or Po weren't tested."}, "notes": ["Spin–orbit coupling is left out. Where an edge is made of the levels of Pt or Se, other than s levels, it can change that carrier's mass severalfold, and the other values change with the mass.", "Masses are in electron masses, at the polar phonons' energy from each band edge, and α is the Fröhlich coupling. The model leaves out short-range forces, which can trap a carrier whatever its α.", "Here k is in the reciprocal vectors of the cell that is given.", "The remaining notes are on the crystal's structure and ground state.", "The gap in r²SCAN+rVV10 is typically 20 to 30% too narrow, by our tests."], "caution": "Some of these results are doubtful; see the notes after them.", "values": {"electron_frohlich_coupling": 1.92, "electron_polaron_binding_meV": 29, "electron_polaron_mass_m_e": 0.95, "hole_frohlich_coupling": 2.68, "hole_polaron_binding_meV": 41, "hole_polaron_mass_m_e": 2.6, "mean_longitudinal_polar_phonon_meV": 15}, "structure": {"cell": {"a": 3.78, "b": 7.55, "c": 10.059}, "sites": [["Rb", "4i", 0, 0, 0.3031], ["Pt", "2b", 0, 0.5, 0.5], ["Se", "4g", 0, 0.215, 0]], "relaxed_in": "r²SCAN+rVV10", "starting_structure": "a calculated one from the Materials Project"}, "ground_state": {"method": "r²SCAN+rVV10", "program": "dft", "energy_above_hull_meV_per_atom": 0, "magnetic_order": "none"}, "notes_on_the_results": {"notes": ["ε∞ is 5.42 and ε₀ is 8.19, and 1/ε∞ − 1/ε₀, as a mean over directions, is 0.0667. The longitudinal polar modes that screen most lie between 10 and 28 meV.", "Electrons, at a point near k = (0.27, 0.51, 0.08): the conductivity mass is 0.62, and α uses ⟨√m⟩² = 0.76. Summed over the polar modes, α is 1.92, and with a mean phonon of 15 meV the length √(ħ/2mω) is 18.5 Å. The polaron is bound by 29.0 meV, and its mass is 0.95. With the band's anisotropy, the coupling is taken to add to the polaron's mass as α = 2.22 would in a round band. By direction and band, the masses run from about 0.35 to 3.9 or more, so one mass stands for them only roughly.", "Holes, at Γ: the conductivity mass is 1.3, and α uses ⟨√m⟩² = 1.6. Summed over the polar modes, α is 2.68, and with a mean phonon of 15 meV the length √(ħ/2mω) is 12.9 Å. The polaron is bound by 41.1 meV, and its mass is 2.6. With the band's anisotropy, the coupling is taken to add to the polaron's mass as α = 3.16 would in a round band. By direction and band, the masses run from about 0.81 to 6.6 or more, so one mass stands for them only roughly. Another valley at a point near k = (0.48, 0, 0), 0.05 eV further from the gap, is left out.", "With so narrow a calculated gap, ε∞ and a light band's mass can be far off, and the polarons' values with them.", "The remaining notes are on the crystal's structure and ground state.", "Learned potentials relaxed some other structures of this formula and put them higher, and DFT didn't calculate them, so one may still be lower."]}, "run_times": {"this_property": ["r²SCAN+rVV10 finite-difference Γ-point phonons with their ground state (5 atoms, 135 k-points): 22 s on 16 vCPUs (AMD EPYC).", "r²SCAN DFPT permittivity and Born charges with their ground state (5 atoms, 135 k-points, further k-points of its own for the field's response): 16 s on 16 vCPUs (AMD EPYC).", "r²SCAN+rVV10 single point with band energies (5 atoms, 72 k-points, bands at 392 k-points): 7 s on 16 vCPUs (AMD EPYC).", "r²SCAN+rVV10 single point with band energies, 4 runs (5 atoms, 72 k-points): from 7 s (bands at 18 k-points) to 9 s (bands at 56 k-points) on 4 vCPUs (AMD EPYC), summing to 32 s.", "Together these used 14 vCPU-minutes."]}}